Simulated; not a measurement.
{"title": "Bi dissolved in hexagonal MoC", "series": ["Bi in conducting carbides, on a metal's site", "Bi in conducting carbides, on a non-metal's site", "Guests in hexagonal MoC, on the C site", "Guests in hexagonal MoC, on the Mo site"], "method": "Plane-wave PAW DFT in our DFT code, in a neutral periodic cell of the ideal crystal, of fixed size, at 0 K, with no zero-point energy or spin–orbit coupling. The learned potential PET-OMat-S 1.0 proposed starting structures, and gives none of the values. r²SCAN relaxed them with quicker settings: a 2×2×2 k-mesh, a smearing of 0.2 eV, coarser grids, larger cores for a host's late metals, and plane waves that fade out around 390 eV. r²SCAN's energies are single points at those structures, on a 6×6×6 mesh (interpolated from a coarser one) with that cutoff at 450 eV and a search for lower electronic and magnetic states, and are extrapolated from a smearing of 0.1 eV to none. PBEsol, RPBE and optB86b-vdW gave single points on the coarse mesh, with spin only where r²SCAN has moments and with those structures stretched to each one's own lattice, and take r²SCAN's correction for the mesh.", "definitions": "A solution energy is that of putting one guest atom in the crystal, and is positive where that costs energy. The guest comes from rhombohedral Bi. A removed host atom goes to a reservoir at either of two limits. Each is where the host meets that pure element (body-centred cubic Mo; diamond) or, if that comes first, where the other element's vacancies cost nothing. Each method has its own limits, which are named as in r²SCAN. These are outer bounds, which ignore antisites, the host's other compounds and any that the guest would form. A relaxation volume is by how much the defect would swell the crystal at a fixed shape (which the bulk modulus also assumes), from the cell's pressure. The strain energy is roughly what that swelling would take off the solution energy, and hasn't been taken off. A route's highest saddle includes the making of any vacancy, and so is its activation energy in equilibrium, along its easiest direction. Routes and sites that aren't listed aren't compared, and may be lower.", "known_errors": "These solution energies haven't been checked against measurements. In compounds, activation energies were on average 51% off the measured ones, and 9 of 10 were too high. That misses our mark for the values. In tests, a final mesh 1.6 times as dense moved 9 solution energies by 0.03 eV on average (0.9% of their size, and 0.06 eV at most). Cells of twice the size moved 15 solution energies by 0.05 eV on average (1.4% of their size, and 0.19 eV at most). VASP in our DFT code's place moved 9 solution energies by 0.01 eV on average (0.3% of their size, and 0.03 eV at most).", "doubts": ["Some of these results are doubtful; see the notes after them."], "host": {"name": "hexagonal MoC", "structure": "WC type", "space_group": "P-6m2 (187)", "r²SCAN lattice constants, Å": [2.912, 2.912, 2.817], "r²SCAN bulk modulus, GPa": 365, "supercell": "128 sites, at least 11.27 Å from their images", "formation energy, eV per atom": {"r²SCAN": -0.21, "PBEsol": -0.23, "RPBE": -0.18, "optB86b-vdW": -0.23}, "r²SCAN mean Bader charges, e": {"Mo": 1.34, "C": -1.34}, "r²SCAN chemical potentials, in eV from the pure elements'": {"Mo-rich": {"Mo": 0.0, "C": -0.43}, "C-rich": {"Mo": -0.43, "C": 0.0}}}, "sites": {"on the Mo site": {"solution energy, eV": {"against pure Mo": {"r²SCAN": 7.82, "PBEsol": 7.55, "RPBE": 7.56, "optB86b-vdW": 7.57}, "Mo-rich": {"r²SCAN": 7.82, "PBEsol": 7.55, "RPBE": 7.56, "optB86b-vdW": 7.57}, "C-rich": {"r²SCAN": 7.39, "PBEsol": 7.1, "RPBE": 7.19, "optB86b-vdW": 7.12}}, "agreement": "r²SCAN, PBEsol, RPBE and optB86b-vdW put its value against pure Mo from 7.55 to 7.82 eV, a spread of 3% of r²SCAN's value.", "in r²SCAN": {"guest's nearest atoms' distances, Å": {"C": [2.39, 2.39, 2.39, 2.39, 2.39, 2.39], "Mo": [2.85, 2.85, 2.95, 2.95, 2.95, 2.95, 2.95, 2.95]}, "guest's Bader charge, e": 1.06, "guest's Bader volume, Å³": 15.1, "guest's moment, μB": 0.0, "relaxation volume, Å³": 9.3, "those distances in the perfect crystal, Å": {"C": [2.19, 2.19, 2.19, 2.19, 2.19, 2.19], "Mo": [2.82, 2.82]}, "guest's distance from the site, Å": 0.0, "largest move of a host atom, Å": 0.2, "strain energy of the fixed cell, eV": 0.07, "atoms around the guest (x y z from it, Å)": "C -1.59 -0.92 1.53; C -1.59 -0.92 -1.53; C 1.59 -0.92 -1.53; C 1.59 -0.92 1.53; C 0.00 1.84 1.53; C 0.00 1.84 -1.53; Mo 0.00 0.00 -2.85; Mo 0.00 0.00 2.85; Mo -1.48 -2.55 0.00; Mo 1.48 -2.55 0.00; Mo -2.95 0.00 0.00; Mo 2.95 0.00 0.00; Mo -1.47 2.56 0.00; Mo 1.47 2.56 0.00"}}, "on the C site": {"solution energy, eV": {"against pure C": {"r²SCAN": 10.09, "PBEsol": 9.84, "RPBE": 9.82, "optB86b-vdW": 9.8}, "Mo-rich": {"r²SCAN": 9.66, "PBEsol": 9.39, "RPBE": 9.45, "optB86b-vdW": 9.35}, "C-rich": {"r²SCAN": 10.09, "PBEsol": 9.84, "RPBE": 9.82, "optB86b-vdW": 9.8}}, "agreement": "r²SCAN, PBEsol, RPBE and optB86b-vdW put its value against pure C from 9.80 to 10.09 eV, a spread of 3% of r²SCAN's value.", "in r²SCAN": {"guest's nearest atoms' distances, Å": {"Mo": [2.45, 2.45, 2.45, 2.45, 2.45, 2.45], "C": [2.85, 2.85, 2.96, 2.96, 2.96, 2.96, 2.96, 2.96]}, "guest's Bader charge, e": -0.03, "guest's Bader volume, Å³": 16.1, "guest's moment, μB": 0.0, "relaxation volume, Å³": 21.9, "those distances in the perfect crystal, Å": {"Mo": [2.19, 2.19, 2.19, 2.19, 2.19, 2.19], "C": [2.82, 2.82]}, "guest's distance from the site, Å": 0.0, "largest move of a host atom, Å": 0.26, "strain energy of the fixed cell, eV": 0.41, "atoms around the guest (x y z from it, Å)": "Mo 1.65 0.95 1.55; Mo 1.65 0.95 -1.55; Mo -1.65 0.95 -1.54; Mo -1.65 0.95 1.55; Mo 0.00 -1.90 -1.54; Mo 0.00 -1.90 1.54; C 0.00 0.00 2.85; C 0.00 0.00 -2.85; C 2.96 0.02 0.00; C 1.46 -2.57 0.00; C -1.46 -2.57 0.00; C -2.96 0.02 0.00; C 1.50 2.55 0.00; C -1.50 2.55 0.00"}}}, "compared": {"Mo-rich": {"lowest of these sites": {"r²SCAN": "Mo site", "PBEsol": "Mo site", "RPBE": "Mo site", "optB86b-vdW": "Mo site"}, "each route's highest saddle over the guest on its lowest site, eV": {"by Mo vacancies": {"r²SCAN": 8.23, "PBEsol": 8.66, "RPBE": 7.68, "optB86b-vdW": 8.35}, "by C vacancies": {"r²SCAN": 6.8, "PBEsol": 6.77, "RPBE": 6.48, "optB86b-vdW": 6.62}}, "lowest of these routes": {"r²SCAN": "by C vacancies", "PBEsol": "by C vacancies", "RPBE": "by C vacancies", "optB86b-vdW": "by C vacancies"}}, "C-rich": {"lowest of these sites": {"r²SCAN": "Mo site", "PBEsol": "Mo site", "RPBE": "Mo site", "optB86b-vdW": "Mo site"}, "each route's highest saddle over the guest on its lowest site, eV": {"by Mo vacancies": {"r²SCAN": 7.8, "PBEsol": 8.21, "RPBE": 7.31, "optB86b-vdW": 7.9}, "by C vacancies": {"r²SCAN": 8.09, "PBEsol": 8.12, "RPBE": 7.58, "optB86b-vdW": 7.97}}, "lowest of these routes": {"r²SCAN": "by Mo vacancies", "PBEsol": "by C vacancies", "RPBE": "by Mo vacancies", "optB86b-vdW": "by Mo vacancies"}}}, "notes_on_the_results": {"doubts": ["The route by Mo vacancies has doubts, which its own record lists."]}, "run_times": ["r²SCAN relaxation of the perfect supercell, in our DFT code (128 atoms): 54 s on 16 vCPUs (AMD EPYC).", "r²SCAN single points at the full cutoff, on the fine mesh with a search for lower electronic states, and on the coarse mesh, in our DFT code (128 atoms): 450 s on 16 vCPUs (AMD EPYC).", "single points in PBEsol, RPBE, optB86b-vdW, in our DFT code (128 atoms): 96 s on 8 vCPUs (AMD EPYC).", "relaxations of a reference crystal or molecule in each functional, in our DFT code, 8 runs (1 to 8 atoms): 5 to 60 s each on 8 vCPUs (AMD EPYC).", "a search for single sites' forms with the learned potential PET-OMat-S 1.0, which only proposes structures, 2 runs (128 atoms): 66 to 75 s each on 4 vCPUs (AMD EPYC).", "r²SCAN relaxations of one site, in our DFT code, 2 runs (128 atoms): 81 to 87 s each on 8 vCPUs (AMD EPYC 9755).", "r²SCAN single points at the full cutoff, on the fine mesh with a search for lower electronic states, and on the coarse mesh, in our DFT code, 2 runs (128 atoms): 39 to 43 s each on one H100.", "single points in PBEsol, RPBE, optB86b-vdW, in our DFT code, 2 runs (128 atoms): 10 s each on one H100."]}